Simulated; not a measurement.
{"formula": "PbBi2S4", "space_group": "Pnma", "property": "relaxed structure and ground state", "method": {"name": "r²SCANh", "program": "dft", "in_general": "The crystal is relaxed with density functional theory in a plane-wave PAW code, using r²SCANh, a hybrid of r²SCAN with a tenth of exact exchange, with spin. DFT starts from a learned potential's guess (PET-MAD or PET-OMat) where that lies near the starting structure, and from the starting structure too where the guess goes far. A few collinear magnetic orders are tried wherever a moment survives, and the relaxation keeps the starting symmetry unless such an order lowers it. All this is at 0 K, for perfectly ordered crystals, without zero-point energy, spin–orbit coupling, a Hubbard U or long-range dispersion forces. Here r²SCAN relaxes each crystal first and searches its magnetic orders. r²SCANh then relaxes it again on a coarser k-mesh, and its energy is corrected to the usual mesh by the change that r²SCAN shows between the two. That leaves an error of about 2 meV per atom in an insulator, and up to 20 in a metal. Where both functionals give a crystal no moments and a gap of over 0.15 eV, and r²SCAN shows that the coarser mesh displaces its structure, that is corrected in the same way.", "caveats": ["Spin–orbit coupling, which is left out, may narrow or close this gap. In our tests on 266 insulators with bismuth, pooled over methods from PBE and r²SCAN to hybrids and G₀W₀, it took 0.45 eV off the gap in the median, and up to 1.7."]}, "structure": {"cell": {"a": 12.209, "b": 4.044, "c": 14.743}, "sites": [["Pb", "4c", 0.2272, 0.25, 0.1642], ["Bi", "4c", 0.0763, 0.25, 0.8974], ["Bi", "4c", 0.0718, 0.25, 0.3912], ["S", "4c", 0.0037, 0.25, 0.2129], ["S", "4c", 0.073, 0.25, 0.5867], ["S", "4c", 0.2768, 0.25, 0.8076], ["S", "4c", 0.3619, 0.25, 0.5229]], "relaxed_in": "r²SCANh", "starting_structure": "a measured one from the Crystallography Open Database", "before_relaxation": {"space_group": "Pnma", "cell": {"a": 11.802, "b": 4.076, "c": 14.569}, "sites": [["Pb", "4c", 0.2467, 0.25, 0.1526], ["Bi", "4c", 0.0681, 0.25, 0.8906], ["Bi", "4c", 0.1019, 0.25, 0.4053], ["S", "4c", 0.0174, 0.25, 0.2117], ["S", "4c", 0.0532, 0.25, 0.5931], ["S", "4c", 0.2587, 0.25, 0.7972], ["S", "4c", 0.3356, 0.25, 0.5161]]}}, "values": {"volume_Å3_per_atom": 25.99, "density_g_per_cm3": 6.88, "formation_energy_eV_per_atom": -0.482, "band_gap_eV": 1.65, "least_direct_gap_eV": 1.87, "magnetic_order": "none"}, "measured": ["Measured at an unlisted temperature: a = 11.802 Å, b = 4.076 Å and c = 14.569 Å (Olsen et al., Physics and Chemistry of Minerals, 2007; COD 9010916). The relaxed volume is 3.9% larger. In the measured cell, the relaxed fractional coordinates put the farthest atom 0.41 Å from its measured place."], "notes_on_the_results": {"notes": ["Relaxed PbBi₂S₄: space group Pnma, 28 atoms in the primitive cell, 25.99 Å³ per atom, 6.88 g/cm³", "Neighbours: Pb has 7 S at 2.82 to 3.37 Å [1 more S at 3.83 Å]. Bi1 has 6 S at 2.77 to 2.87 Å [BiS₆ octahedron, angles 85 to 94°]. Bi2 has 6 S at 2.71 to 3.00 Å [BiS₆ octahedron, uneven bonds, angles 78 to 114°]. S1 has 3 Bi (1 at 2.76 and 2 at 2.77 Å) and 1 Pb at 2.82 Å. S2 has 3 Bi (2 at 2.71 and 1 at 2.88 Å) and 2 Pb at 3.37 Å. S3 has 3 Bi (1 at 2.78 and 2 at 3.00 Å) and 2 Pb at 2.93 Å. S4 has 3 Bi (2 at 2.84 and 1 at 2.87 Å) and 2 Pb at 3.10 Å. The shortest Pb–Bi distance is 3.85 Å.", "DFT ends in this structure both from the starting structure and from a learned potential's guess. Those two relaxations were in r²SCAN, from whose result r²SCANh went on.", "Formation energy: −0.482 eV per atom, from fcc Pb (space group Fm-3m), rhombohedral Bi (space group R-3m) and orthorhombic S₈ (space group Fddd).", "Magnetism: no moments.", "r²SCAN had relaxed the crystal to 26.08 Å³ per atom.", "Band gap (r²SCANh): 1.65 eV, indirect, from a point near k = (0, 0.45, 0) to Γ. The least direct gap is 1.87 eV, at a point near k = (0, 0, 0.33). Spin–orbit coupling, which is left out, may narrow or close this gap. In our tests on 266 insulators with bismuth, pooled over methods from PBE and r²SCAN to hybrids and G₀W₀, it took 0.45 eV off the gap in the median, and up to 1.7. On this structure r²SCAN's gap is 1.26 eV, and its least direct gap is 1.48 eV. Here k is in the reciprocal axes of the conventional cell."]}, "run_times": {"this_calculation": ["The learned potential PET-MAD, first guess at the structure, which DFT may not use (28 atoms): 10 s on 4 vCPUs (AMD EPYC).", "r²SCAN single point, 3 runs (28 atoms): from 14 s (10 k-points) to 98 s (12 k-points, spin-polarised) on 4 vCPUs, summing to 3.4 min.", "r²SCAN single point, 2 runs (28 atoms): 12 s (81 k-points) and 14 s (64 k-points) on 16 vCPUs (AMD EPYC).", "r²SCAN relaxation, 2 runs (28 atoms, 12 k-points): 20 s (9 steps) and 36 s (11 steps) on 16 vCPUs (AMD EPYC).", "r²SCANh relaxation (28 atoms, 10 k-points, 6 steps): 46 s on 32 vCPUs (AMD EPYC).", "r²SCAN single point with band energies, 3 runs (28 atoms, 12 k-points): from 10 s (bands at 14 k-points) to 21 s (bands at 45 k-points) on 16 vCPUs (AMD EPYC), summing to 45 s.", "r²SCANh single point with band energies (28 atoms, 12 k-points, bands at 7 k-points): 38 s on 32 vCPUs (AMD EPYC).", "Together these used 93 vCPU-minutes."]}}